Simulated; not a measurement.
{"formula": "Ir2ZnB2", "space_group": "I4/mmm", "property": "surface energy and work function", "of": {"face": "(0 0 1)", "terminations": ["Zn, with Ir at 1.60 Å beneath it as cut", "Ir, with 2 B at 1.55 Å beneath it as cut"]}, "method": {"name": "r²SCAN on a slab", "program": "dft", "known_error": "In our r²SCAN tests, work functions were 0.2 eV too low on average and up to 0.7 (37 faces of 16 crystals), and five elements' mean surface energies within 21% of measurement; compounds' are untested."}, "notes": ["The surface stress is rough: in our test on one face of a metal, it went from 0.8 to 1.9 N/m with the mesh and the thickness.", "The cut breaks 45.4 Ir–Zn (2.64 Å) bonds per nm², for the two new faces together.", "The slab's two sides differ, so its energy and stress are their means, and any pair of numbers is in the order of the terminations.", "The slab is bare and stoichiometric. A learned potential (PET-OMat) chose its cut and starting positions, from which r²SCAN relaxed it, with its middle held. A reconstruction may have been missed, and no other thickness was tried.", "The values leave out spin–orbit coupling."], "structure": {"cell": {"a": 2.967, "c": 12.607}, "sites": [["Ir", "4e", 0, 0, 0.3729], ["Zn", "2a", 0, 0, 0], ["B", "4d", 0, 0.5, 0.25]], "relaxed_in": "r²SCAN", "starting_structure": "a measured one from the Crystallography Open Database", "slab": {"atoms": 10, "thickness_A": 12.6, "surface_cell": {"a": 2.97, "b": 2.97, "gamma": 90.0}}}, "values": {"mean_surface_energy_J_per_m2": 2.17, "work_function_eV": [2.99, 4.46], "mean_tensile_surface_stress_averaged_over_directions_N_per_m": 2.7, "outer_atoms_move_out_from_slab_middle_A": [{"Zn": -0.03}, {"Ir": -0.08}]}, "ground_state": {"method": "r²SCAN", "program": "dft", "energy_above_hull_meV_per_atom": 0, "magnetic_order": "none"}, "run_times": {"this_property": ["The learned potential PET-OMat, first guess at the structure, which DFT may not use (5 atoms): 7 s on 4 vCPUs (AMD EPYC).", "The learned potential PET-OMat, screening and relaxations of candidate slabs, 3 runs (at most 112 atoms): from 36 s (1 face) to 2.6 min (13 faces) on 16 vCPUs, summing to 3.9 min.", "r²SCAN relaxation in a fixed cell, 3 runs (cell with vacuum): from 74 s (60 atoms, 39 k-points, 6 steps) to 2.0 min (30 atoms, 65 k-points, 11 steps) on 16 vCPUs (Intel Xeon), summing to 5.0 min.", "r²SCAN relaxation in a fixed cell (10 atoms, 169 k-points, cell with vacuum, 4 steps): 13 s on 4 vCPUs (AMD EPYC).", "r²SCAN single point, 4 runs: from 36 s (10 atoms, 2,185 k-points) to 2.6 min (30 atoms, 171 k-points, cell with vacuum) on 16 vCPUs (Intel Xeon), summing to 7.1 min.", "r²SCAN single point, 4 runs: from 18 s (10 atoms, 361 k-points, cell with vacuum) to 40 s (5 atoms, 3,933 k-points) on 4 vCPUs (AMD EPYC), summing to 2.0 min.", "Together these used 4.4 vCPU-hours.", "These runs were for 4 cuts of its faces together."]}}